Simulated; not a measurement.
{"material": "amorphous SiO₂/largely crystalline HfO₂ with an oxide layer of 75% Dy and 25% Al", "family": "dipole layers between amorphous silica and largely crystalline hafnia", "design": {"dopant": "Dy", "codopant": "Al", "share": 25}, "added_cations_1e14_per_cm2": {"Al": 1.81, "Dy": 5.44}, "method": "Learned potentials made this structure. NEP89 quenched the two films, and PET-MAD relaxed them, and then, with every mass set to 25 u, melted the middle of the stack at 5000 K, held it at 3200 K for 4.5 ps, cooled it to 1400 K in 9 ps and then to 100 K, and relaxed it. r²SCAN in our DFT code at 500 eV (PAW, Γ point, dipole correction) then relaxed it for up to 12 steps, towards 0.12 eV/Å. Atoms tagged 0 stayed where the potentials put them, and those tagged 2 moved as one body. The undoped stacks' and crystalline oxides' values were calculated beforehand in our DFT code, with the same PAW files. A threshold shift is the vacuum step of a blank, which is the same stack with a layer of HfO₂, less this stack's. The learned potential is poor for open 4f shells, so it melted Y in place of Dy, and only the DFT relaxation tells the two apart. There Dy is trivalent, with its 4f electrons held in the core, so their levels are left out of the gap.", "check_against_measurements": "This method missed its check: for six elements, differences between mean shifts were 0.32 V off, where 0.25 was allowed and predicting no change gives 0.44. That supports a large change's direction, and not its size. The other quantities are unchecked. Measured with Al alone, in other stacks: +40 mV for each 10¹⁴/cm² (Suarez-Segovia et al., IEEE Electron Device Letters), and +0.12 V for 0.56 nm of its oxide (Zheng et al., IEEE Transactions on Electron Devices, 2022). Measured with Dy alone, in other stacks: about −0.25 V from a 1 nm cap, of which an unknown share reached the interface (Van Elshocht et al., Journal of Vacuum Science and Technology B 27, 209, 2009).", "limits": "There is no silicon channel, gate metal or fixed charge, and the layer was put at the interface by hand. The potentials have no explicit long-range electrostatics. PET-MAD's energies favour large dipoles more than r²SCAN's do, so it probably exaggerates differences between layers. The slab's free faces can set its gap. The melt's height is fixed by an assumed volume for each oxide, which the added thickness mostly repeats.", "note": "This is one small glass. Its step scatters from glass to glass by 0.6 to 1.2 V, depending on the layer, so only the mean of many is a prediction. A state's shares are as our DFT code divides it among the atoms, and another division would give other shares.", "caution": "Some of these results are doubtful; see the notes after them.", "zero_of_the_shifts": "The blank only adds HfO₂ to HfO₂, which should shift nothing, yet its vacuum step lies 0.26 ± 0.05 V from that of the stack with no layer, for an unknown cause. So the zero of these shifts is unsure by about that much, and those from the blank were mostly more negative than the measured ones.", "threshold_shift_of_all_cells_V": {"mean": -0.287, "standard_error": 0.082, "cells": 128, "mean_from_the_stack_with_no_layer": -0.023}, "r2SCAN": {"vacuum_step_hafnia_less_silica_eV": -1.009, "slab_gap_eV": 4.39, "highest_filled_state_shares": {"O": 0.95, "Si": 0.0, "Hf": 0.05, "Dy": 0.0, "Al": 0.0}, "lowest_empty_state_shares": {"O": 0.43, "Si": 0.0, "Hf": 0.53, "Dy": 0.02, "Al": 0.01}, "threshold_shift_V": -0.452, "largest_force_left_eV_per_angstrom": 0.088, "dopants": {"Al": {"effective_coordination_number": 3.97, "oxygen_bond_angstrom": 1.754, "share_of_its_oxygens_on_Si": 0.0, "share_of_its_oxygens_on_Hf": 0.88}, "Dy": {"effective_coordination_number": 5.19, "oxygen_bond_angstrom": 2.261, "share_of_its_oxygens_on_Si": 0.46, "share_of_its_oxygens_on_Hf": 0.58}}, "Si_O_Si_bridges": 42, "oxygens_on_one_Si": 12, "O_O_bonds": 0}, "structure_from_the_learned_potentials": {"cell_angstrom": [10.5, 10.5, 29.0], "elements": "O Si O O O O O O O O O O O Si Si Si O O Si Si O O O O Si Si O Si Si O Si O Si O O O O Si O Si Si O O O Si O O O O O Si O O O O O O O Si O Si O Si O O Si Si Si Si O O O Hf O O Hf Hf O O O O O O O O O O O O Hf O O O Hf O Hf O O O O O O Hf O Hf O O Hf Hf Hf O O Hf O O O Hf Hf O O O O Hf O Hf Hf O Hf O Hf O Hf O O Hf Hf O O O Hf O O O Hf Dy Dy Al O O O O O Dy Dy Al O Dy O O O O Dy O O", "tags": "01100111000100001100110111110001100100111000001010010110000111100011001111121122222111212221111211212221112211212222112211212122112221122211121211111111111111111111", "positions_angstrom": [[9.02, 7.674, 6.105], [8.268, 10.117, 12.096], [3.27, 7.66, 10.689], [6.569, 7.898, 8.715], [5.704, 0.952, 7.757], [3.69, 9.901, 12.002], [6.966, 9.792, 12.932], [2.746, 1.269, 10.179], [7.184, 9.766, 6.167], [5.627, 4.313, 5.539], [6.888, 3.154, 7.424], [1.892, 1.294, 12.678], [9.786, 10.264, 6.065], [10.114, 6.482, 6.443], [3.222, 9.884, 6.385], [6.782, 3.162, 5.796], [8.733, 7.375, 10.347], [2.214, 7.979, 13.168], [4.653, 4.762, 6.805], [9.652, 3.538, 6.08], [5.923, 6.228, 10.586], [0.773, 7.085, 10.578], [3.261, 10.345, 7.937], [5.532, 2.708, 9.791], [5.337, 5.869, 12.073], [1.956, 7.841, 9.767], [1.666, 9.428, 9.681], [9.888, 6.351, 10.897], [9.175, 4.836, 8.702], [6.327, 1.685, 5.305], [5.993, 0.391, 6.233], [8.583, 1.263, 12.234], [8.878, 1.529, 16.325], [0.166, 2.249, 5.938], [3.303, 5.57, 6.38], [9.255, 3.391, 13.209], [5.41, 5.811, 7.771], [2.508, 6.942, 6.797], [8.762, 0.454, 15.154], [5.318, 3.083, 11.346], [7.971, 8.552, 9.464], [2.224, 7.022, 8.39], [3.272, 8.268, 6.305], [9.987, 6.098, 8.035], [8.67, 9.215, 6.596], [1.891, 0.118, 5.764], [7.899, 9.751, 10.548], [4.352, 3.371, 7.641], [6.893, 3.317, 11.747], [10.084, 5.055, 5.633], [0.534, 0.724, 6.467], [9.798, 4.848, 10.213], [1.067, 7.062, 6.086], [8.908, 0.917, 17.882], [4.536, 4.474, 11.708], [8.748, 9.251, 8.217], [8.274, 3.358, 5.224], [9.363, 3.619, 7.663], [5.638, 2.512, 8.23], [4.482, 1.884, 12.035], [7.817, 2.585, 12.845], [4.682, 7.323, 12.701], [9.845, 4.869, 13.728], [4.597, 10.316, 5.665], [0.81, 0.624, 8.097], [6.348, 6.304, 8.971], [3.157, 0.939, 11.776], [3.414, 8.305, 12.177], [2.168, 0.381, 8.987], [7.698, 5.417, 8.966], [7.092, 6.109, 19.513], [9.836, 6.065, 12.53], [0.263, 2.385, 18.39], [8.559, 8.437, 18.199], [7.181, 8.865, 20.228], [1.955, 0.76, 23.344], [1.957, 5.098, 19.614], [0.176, 8.76, 20.126], [3.704, 7.158, 23.775], [3.704, 9.965, 23.716], [7.202, 9.967, 23.724], [7.206, 1.909, 23.774], [3.704, 4.716, 23.721], [3.622, 0.814, 19.731], [7.183, 3.604, 20.167], [3.602, 8.786, 20.022], [8.944, 4.763, 21.768], [1.791, 3.857, 17.98], [8.953, 7.484, 21.96], [8.953, 0.762, 23.346], [5.453, 10.011, 21.762], [6.811, 2.278, 14.056], [5.558, 0.978, 18.006], [5.354, 10.172, 19.598], [0.223, 0.904, 19.795], [1.954, 6.01, 23.348], [6.455, 5.969, 16.275], [10.312, 7.464, 16.034], [8.943, 10.011, 21.762], [8.699, 5.316, 14.772], [7.202, 4.718, 23.729], [5.453, 4.762, 21.767], [5.455, 0.761, 23.348], [7.351, 8.159, 15.176], [5.456, 4.841, 19.694], [1.86, 1.171, 17.699], [3.704, 1.906, 23.774], [0.205, 3.347, 22.248], [8.371, 6.704, 16.098], [1.963, 10.146, 19.541], [1.952, 4.758, 21.765], [0.181, 6.135, 19.821], [3.706, 8.596, 22.245], [1.955, 2.232, 21.956], [5.454, 7.483, 21.962], [1.952, 10.007, 21.761], [3.761, 7.627, 17.887], [8.974, 4.941, 19.627], [0.202, 9.966, 23.714], [0.205, 7.158, 23.774], [4.881, 9.109, 15.067], [8.966, 3.383, 18.395], [0.205, 8.595, 22.244], [1.075, 10.121, 15.057], [7.204, 3.352, 22.251], [9.056, 10.084, 19.562], [7.206, 7.16, 23.776], [3.705, 3.347, 22.248], [0.331, 3.644, 20.082], [7.175, 2.244, 18.551], [0.206, 1.907, 23.773], [8.953, 6.012, 23.351], [5.456, 2.234, 21.962], [3.934, 6.094, 19.268], [0.02, 7.522, 18.218], [5.455, 6.011, 23.352], [8.954, 2.235, 21.96], [0.203, 4.716, 23.719], [5.615, 8.439, 18.244], [5.477, 7.29, 14.865], [3.678, 3.674, 20.047], [1.954, 7.481, 21.958], [5.687, 3.672, 18.076], [7.204, 8.601, 22.248], [0.363, 8.278, 14.049], [6.031, 3.931, 15.523], [1.546, 10.195, 16.712], [7.277, 0.751, 19.878], [7.48, 2.38, 16.463], [3.85, 6.679, 16.08], [0.444, 9.521, 17.908], [2.872, 9.35, 17.567], [6.573, 10.383, 14.862], [3.762, 2.38, 18.067], [7.099, 7.75, 18.918], [1.858, 6.572, 17.933], [2.29, 5.007, 16.04], [9.132, 5.978, 17.851], [10.308, 2.272, 16.193], [0.8, 4.81, 14.401], [6.016, 5.565, 13.543], [0.092, 1.141, 13.783], [3.909, 3.579, 15.987], [9.703, 9.609, 12.73]]}, "structure_after_r2SCAN": {"cell_angstrom": [10.5, 10.5, 29.0], "elements": "O Si O O O O O O O O O O O Si Si Si O O Si Si O O O O Si Si O Si Si O Si O Si O O O O Si O Si Si O O O Si O O O O O Si O O O O O O O Si O Si O Si O O Si Si Si Si O O O Hf O O Hf Hf O O O O O O O O O O O O Hf O O O Hf O Hf O O O O O O Hf O Hf O O Hf Hf Hf O O Hf O O O Hf Hf O O O O Hf O Hf Hf O Hf O Hf O Hf O O Hf Hf O O O Hf O O O Hf Dy Dy Al O O O O O Dy Dy Al O Dy O O O O Dy O O", "tags": "01100111000100001100110111110001100100111000001010010110000111100011001111121122222111212221111211212221112211212222112211212122112221122211121211111111111111111111", "positions_angstrom": [[9.02, 7.674, 6.105], [8.137, 10.275, 11.948], [3.287, 7.714, 10.637], [6.569, 7.898, 8.715], [5.704, 0.952, 7.757], [3.668, 9.996, 11.936], [6.828, 9.993, 12.782], [2.756, 1.326, 10.118], [7.184, 9.766, 6.167], [5.627, 4.313, 5.539], [6.888, 3.154, 7.424], [1.855, 1.411, 12.566], [9.786, 10.264, 6.065], [10.114, 6.482, 6.443], [3.222, 9.884, 6.385], [6.782, 3.162, 5.796], [8.714, 7.431, 10.325], [2.204, 8.039, 13.07], [4.653, 4.762, 6.805], [9.652, 3.538, 6.08], [5.914, 6.251, 10.558], [0.761, 7.126, 10.564], [3.261, 10.345, 7.937], [5.49, 2.702, 9.783], [5.268, 5.932, 12.012], [1.952, 7.862, 9.749], [1.652, 9.451, 9.693], [9.864, 6.401, 10.85], [9.175, 4.836, 8.702], [6.327, 1.685, 5.305], [5.993, 0.391, 6.233], [8.452, 1.418, 11.992], [8.81, 1.6, 16.028], [0.166, 2.249, 5.938], [3.303, 5.57, 6.38], [9.177, 3.478, 13.045], [5.41, 5.811, 7.771], [2.508, 6.942, 6.797], [8.661, 0.527, 14.867], [5.238, 3.196, 11.296], [7.931, 8.578, 9.437], [2.224, 7.022, 8.39], [3.272, 8.268, 6.305], [9.987, 6.098, 8.035], [8.67, 9.215, 6.596], [1.891, 0.118, 5.764], [7.766, 9.819, 10.437], [4.352, 3.371, 7.641], [6.811, 3.547, 11.634], [10.084, 5.055, 5.633], [0.534, 0.724, 6.467], [9.8, 4.879, 10.208], [1.067, 7.062, 6.086], [8.834, 0.976, 17.566], [4.411, 4.574, 11.626], [8.748, 9.251, 8.217], [8.274, 3.358, 5.224], [9.363, 3.619, 7.663], [5.638, 2.512, 8.23], [4.439, 1.992, 12.014], [7.726, 2.72, 12.674], [4.689, 7.428, 12.611], [9.748, 4.933, 13.625], [4.597, 10.316, 5.665], [0.81, 0.624, 8.097], [6.348, 6.304, 8.971], [3.142, 1.034, 11.72], [3.41, 8.404, 12.108], [2.168, 0.381, 8.987], [7.698, 5.417, 8.966], [7.036, 6.161, 19.19], [9.754, 6.174, 12.478], [0.215, 2.448, 18.068], [8.474, 8.45, 17.799], [7.146, 8.897, 19.859], [1.9, 0.799, 22.987], [1.909, 5.141, 19.289], [0.112, 8.791, 19.774], [3.649, 7.198, 23.419], [3.648, 10.005, 23.36], [7.147, 10.006, 23.367], [7.15, 1.948, 23.418], [3.649, 4.755, 23.365], [3.58, 0.858, 19.374], [7.117, 3.654, 19.823], [3.529, 8.825, 19.67], [8.889, 4.802, 21.411], [1.745, 3.911, 17.641], [8.898, 7.523, 21.604], [8.898, 0.801, 22.99], [5.398, 10.05, 21.406], [6.696, 2.394, 13.851], [5.514, 1.03, 17.637], [5.318, 10.231, 19.243], [0.154, 0.963, 19.471], [1.899, 6.05, 22.992], [6.429, 6.171, 16.172], [10.288, 7.545, 15.727], [8.888, 10.05, 21.406], [8.58, 5.352, 14.65], [7.147, 4.757, 23.373], [5.398, 4.801, 21.41], [5.4, 0.8, 22.991], [7.298, 8.311, 14.913], [5.402, 4.903, 19.354], [1.794, 1.228, 17.377], [3.649, 1.946, 23.417], [0.15, 3.386, 21.892], [8.325, 6.884, 15.862], [1.908, 10.223, 19.208], [1.897, 4.797, 21.409], [0.142, 6.184, 19.53], [3.651, 8.635, 21.889], [1.9, 2.271, 21.6], [5.399, 7.522, 21.606], [1.896, 10.046, 21.404], [3.67, 7.702, 17.633], [8.925, 5.005, 19.293], [0.147, 10.005, 23.357], [0.15, 7.198, 23.417], [4.781, 9.228, 14.915], [8.916, 3.439, 18.078], [0.15, 8.634, 21.888], [0.967, 10.215, 14.764], [7.149, 3.391, 21.894], [9.01, 10.115, 19.194], [7.15, 7.199, 23.42], [3.65, 3.386, 21.891], [0.292, 3.692, 19.738], [7.121, 2.3, 18.238], [0.151, 1.946, 23.416], [8.898, 6.052, 22.995], [5.401, 2.273, 21.606], [3.866, 6.147, 18.983], [-0.006, 7.568, 17.925], [5.4, 6.051, 22.995], [8.899, 2.274, 21.603], [0.148, 4.756, 23.363], [5.538, 8.518, 17.916], [5.436, 7.44, 14.715], [3.634, 3.707, 19.688], [1.899, 7.52, 21.602], [5.644, 3.734, 17.735], [7.149, 8.64, 21.892], [0.272, 8.4, 13.77], [6.007, 4.091, 15.348], [1.428, 10.259, 16.41], [7.211, 0.791, 19.539], [7.436, 2.47, 16.177], [3.82, 6.732, 15.849], [0.299, 9.613, 17.596], [2.729, 9.386, 17.263], [6.437, 10.565, 14.716], [3.709, 2.446, 17.718], [7.015, 7.784, 18.55], [1.803, 6.616, 17.628], [2.267, 5.081, 15.749], [9.13, 6.043, 17.556], [10.242, 2.326, 15.864], [0.72, 4.815, 14.219], [5.925, 5.613, 13.477], [-0.01, 1.275, 13.549], [3.881, 3.658, 15.707], [9.597, 9.777, 12.513]]}, "notes_on_the_results": {"known_limit": "Where our DFT code holds a lanthanide's 4f shell in the core, it uses pslibrary's PAW files with an added f projector. That projector was set by agreement with VASP, so a repeat in VASP isn't wholly independent. "}, "run_times": ["melt and quench of 2 cells with the learned potential PET-MAD, 64 runs (164 atoms): 2,226 to 5,604 s each on 4 vCPUs (AMD EPYC, Intel Xeon).", "r²SCAN relaxation in our DFT code, 128 runs (164 atoms): 126 to 999 s each on 16 vCPUs (AMD EPYC, Intel Xeon).", "HSE06 single point in our DFT code, 4 runs (164 atoms): 630 to 1,630 s each on 16 vCPUs (AMD EPYC, Intel Xeon)."]}